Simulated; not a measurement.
{"formula": "AlGeO3", "space_group": "P-31m", "property": "point defect", "of": {"defect": "F on O's site"}, "method": {"name": "HSE06 supercell at one k-point, with the atoms held where r²SCAN left them after a search in PBEsol, and corrected for its size", "program": "VASP 6.6.1, with our DFT code for the band gap and the permittivities, and pydefect 0.10.1 for the correction", "known_error": "Twenty donors' levels were 0.13 eV from measured ones on average, but the eight deeper than 0.1 eV were 0.3 off and the worst 1.2."}, "notes": ["Charges from +1 to −1 were calculated, in a supercell of 80 atoms whose images lie 9.6 Å apart. There, at one mean-value k-point, away from Γ, VASP relaxed twelve defect structures with PBEsol, and then, with r²SCAN, the best at each charge that the defect held. A relaxation stops, often at its first step in the second functional, once it is predicted to gain under 4 meV more in the first or 8 meV in the second, and that gain is counted. One that runs out of steps may have up to 50 meV left. The size correction (after Kumagai and Oba) uses a static permittivity of 6.8 to 9.9 by axis.", "Only the nearest neighbours are listed, so longer bonds may be left out.", "The remaining notes are on the crystal's structure and ground state.", "The gap in r²SCAN is typically 20 to 30% too narrow, by our tests."], "caution": "Some of these results are doubtful; see the notes after them.", "structure": {"cell": {"a": 4.822, "c": 5.785}, "sites": [["Al", "2c", "1/3", "2/3", 0], ["Ge", "2e", 0, 0, 0.2916], ["O", "6k", 0.3446, 0, 0.1798]], "relaxed_in": "r²SCAN", "starting_structure": "a calculated one from the Open Quantum Materials Database"}, "values": {"host_band_gap_eV": 5.04, "stable_charges": [1, -1], "further_charges_may_be_stable": true, "transition_levels": [{"charges": "+1/-1", "above_valence_band_eV": 3.4, "below_conduction_band_eV": 1.64}]}, "ground_state": {"method": "r²SCAN", "program": "our DFT code", "energy_above_hull_meV_per_atom": 19, "magnetic_order": "none"}, "notes_on_the_results": {"notes": ["VASP then ran HSE06 on three of the defect's structures and on the perfect cell, with the atoms held. Those are the states that were stable in r²SCAN or might become so, and the hybrid hasn't tested any other charge. The valence-band top is the perfect cell's highest level, moved by r²SCAN's step from its k-point to the true top, and the gap of 5.0 eV is HSE06's by our DFT code.", "As the Fermi level rises through the gap, the defect's charge goes from +1 to −1. (+1/−1) lies 3.40 eV above the valence-band top and 1.64 eV below the conduction-band bottom. It takes more than one electron at once, but there the charge 0 lies 0.05 eV higher, so near that a negative U isn't shown.", "Counting from the valence-band top, the study from r²SCAN's energies, in the same gap, has (+1/−1) at 3.30 eV.", "At a charge of +1, it has 1 Ge at 1.99 Å and 2 Al at 2.04 Å, where O had 1 Ge at 1.78 Å and 2 Al at 1.89 Å. At a charge of −1, it has 2 Al at 1.83 Å, where O had 1 Ge at 1.78 Å and 2 Al at 1.89 Å (of which 1 Ge is now 3.43 Å away), and one Ge atom has moved 1.6 Å away from the defect's site.", "HSE06 often makes so wide a gap too narrow, by a few tenths of an eV or, in the widest, by over 2 eV, so levels may lie further from one edge or both than is given, and one just inside the true gap may be missed."]}, "run_times": {"this_property": ["Our DFT code, r²SCAN single point (10 atoms, 81 k-points): 8 s on 4 vCPUs (AMD EPYC 7R43).", "Our DFT code, HSE06 single point with band energies (10 atoms, 4×4×4 k-mesh, bands at 1 k-point): 8 s on 16 vCPUs (AMD EPYC).", "Our DFT code, r²SCAN single point with band energies (10 atoms, 180 k-points, bands at 4 k-points): 6 s on 4 vCPUs (Intel Xeon 6975P-C).", "Our DFT code, r²SCAN DFPT Γ-point phonons, permittivity and Born charges with their ground state (10 atoms, 81 k-points, further k-points of its own for the field's response): 22 s on 4 vCPUs (AMD EPYC 9R45).", "pydefect, finite-size charge corrections, 13 runs: 2 to 3 s each on 4 vCPUs (AMD EPYC), summing to 36 s.", "Its runs, timed or not, include those on the perfect crystal, and the semilocal search for the defect's structures."]}}